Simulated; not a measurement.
{"formula": "Tl2SeO4", "space_group": "P2_12_12_1", "property": "Bader charges", "method": {"name": "r²SCAN, with Bader's analysis of the density", "program": "our DFT code", "known_error": "In our tests on over 100 crystals, our DFT code's and VASP's mean charges of an element differed by 0.01 e in the median, and by about 0.3 e at most, in perchlorates, where our DFT code's match a calculation with all the electrons."}, "notes": ["A Bader charge is not an oxidation state: in a salt it's usually smaller, and in an alloy it also counts how the atoms share the space.", "Our own script averages the atoms' charges, and gives any maximum of the density on a bond between two like atoms of a non-metal or metalloid to those atoms.", "The values leave out spin–orbit coupling.", "The remaining notes are on the crystal's structure and ground state.", "The gap in r²SCAN is typically 20 to 30% too narrow, by our tests.", "With spin–orbit coupling a gap in r²SCAN is usually too narrow, so it needn't be nearer the real one than the gap without."], "caution": "The crystal's structure or ground state is in some doubt; see the notes after the results.", "structure": {"cell": {"a": 6.325, "b": 7.905, "c": 10.629}, "sites": [["Tl", "4a", 0.0256, 0.0768, 0.0801], ["Tl", "4a", 0.0262, 0.2431, 0.7148], ["Se", "4a", 0.0095, 0.5461, 0.0843], ["O", "4a", 0.0513, 0.9487, 0.5492], ["O", "4a", 0.0781, 0.7429, 0.0519], ["O", "4a", 0.1976, 0.0378, 0.3207], ["O", "4a", 0.2102, 0.4501, 0.1532]], "relaxed_in": "r²SCAN", "starting_structure": "a calculated one from the Materials Project"}, "values": {"mean_charges_e": {"Tl": 0.83, "Se": 2.91, "O": -1.14}, "mean_basin_volumes_Å3": {"Tl": 29.5, "Se": 8.3, "O": 16.4}}, "ground_state": {"method": "r²SCAN", "program": "our DFT code", "energy_above_hull_meV_per_atom": 0, "magnetic_order": "none"}, "notes_on_the_results": {"notes": ["The remaining notes are on the crystal's structure and ground state.", "The ground state's band edges weren't searched for again with spin–orbit coupling, so its gap with that may be too wide."]}, "run_times": {"this_property": ["Our DFT code, r²SCAN single point with Bader charges (28 atoms, 72 k-points): 20 s on 16 vCPUs (AMD EPYC)."]}}